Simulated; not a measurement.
{"formula": "Tl2TeBr6", "space_group": "P4/mnc", "property": "an insulator's gap by GW with its levels iterated, and r²SCAN's screening held", "method": {"name": "evGW₀, starting from the crystal as relaxed in r²SCAN+rVV10", "program": "VASP 6.6.1; our DFT code", "as_run": ["evGW₀, by VASP on top of our DFT code's G₀W₀, on the structure that r²SCAN+rVV10 relaxed in our DFT code, without spin–orbit coupling or phonons. The levels in G are iterated, while the orbitals and the screening stay r²SCAN's."], "by_quantity": ["band gap, least direct gap: evGW₀"], "in_general": "The quasiparticle levels are put back into the Green's function until they reproduce themselves, while the orbitals and the screening stay r²SCAN's. That suits s and p semiconductors, and fails where r²SCAN's bands are poor. Spin–orbit coupling and phonons are left out. On nine simple solids it missed measured gaps, with phonons' effect removed, by 0.1 eV on average and 0.4 at worst. Our DFT code calculates the first step and VASP the further cycles. Our own scripts extrapolate the first step in plane waves and k-points, add the cycles' change, and interpolate onto denser bands."}, "notes": ["evGW₀, by VASP on top of our DFT code's G₀W₀, on the structure that r²SCAN+rVV10 relaxed in our DFT code, without spin–orbit coupling or phonons. The levels in G are iterated, while the orbitals and the screening stay r²SCAN's."], "structure": {"cell": {"a": 7.28, "c": 10.987}, "sites": [["Tl", "4d", 0, 0.5, 0.25], ["Te", "2a", 0, 0, 0], ["Br", "4e", 0, 0, 0.2476], ["Br", "8h", 0.2052, 0.3097, 0]], "relaxed_in": "r²SCAN+rVV10", "starting_structure": "a measured one from the Crystallography Open Database"}, "values": {"band_gap_by_evGW₀_in_eV": 3.38, "least_direct_gap_by_evGW₀_in_eV": 3.61}, "notes_on_the_results": {"notes": ["Band gap by evGW₀: 3.38 eV, indirect, from M to R. The least direct gap is 3.61 eV, at R.", "Between the two edge states r²SCAN gives a gap of 2.23 eV, one step of GW from it gives 3.24 and evGW₀ gives 3.38.", "One step keeps only the share Z of the correction, 0.77 at the top and 0.78 at the bottom, and iterating the levels restores part of the rest.", "Convergence: the first step is our DFT code's, extrapolated in its k-mesh and basis, with a remainder that is fitted to higher cutoffs in small cells. What the cycles add to it is VASP's, on 4 k-points with the screening cut off at 100 eV. The numerical error is about ±0.08 eV, its largest part from the first step's extrapolations.", "Spin–orbit coupling narrows r²SCAN's gap by 0.17 eV, which isn't included."], "on_the_method": {"caveats": ["The numerical error is about ±0.08 eV, its largest part from the first step's extrapolations."], "uncertainty_of_the_calculation": {"band gap": "0.08 eV"}}}, "run_times": {"this_calculation": ["Our DFT code, G₀W₀@r²SCAN quasiparticle energies with their ground state, 3 runs (18 atoms): from 94 s (2 k-points, 1,406 bands, 100 eV screening cutoff) to 3.4 min (2 k-points, 1,583 bands, 105 eV screening cutoff) on 4 vCPUs (Intel Xeon), summing to 7.4 min.", "Our DFT code, G₀W₀@r²SCAN quasiparticle energies with their ground state, 2 runs (18 atoms): 62 s (8 k-points, 1,406 bands, 100 eV screening cutoff) and 68 s (2 k-points, 2,962 bands, 165 eV screening cutoff) on 16 vCPUs (Intel Xeon).", "Our DFT code, G₀W₀@r²SCAN quasiparticle energies with their ground state (18 atoms, 2 k-points, 5,703 bands, 260 eV screening cutoff): 2.9 min on 60 vCPUs (AMD EPYC).", "Our DFT code, r²SCAN+rVV10 single point with band energies (18 atoms, 36 k-points, bands at 1 k-point): 25 s on 4 vCPUs (Intel Xeon).", "Our DFT code, r²SCAN single point, 2 runs (18 atoms): 21 s (64 k-points) and 40 s (36 k-points) on 4 vCPUs (Intel Xeon).", "Our DFT code, r²SCAN single point with band energies, 2 runs (18 atoms, 36 k-points): 9 s (bands at 20 k-points) and 16 s (bands at 29 k-points) on 16 vCPUs.", "Our DFT code, r²SCAN single point with band energies, 3 runs (18 atoms, 36 k-points, bands at 10 k-points): 17 to 19 s each on 4 vCPUs (Intel Xeon), summing to 54 s.", "Our DFT code, r²SCAN+SOC single point with band energies (18 atoms, 36 k-points, with a search for the band edges over many further k-points): 23 s on 16 vCPUs (Intel Xeon)."]}}